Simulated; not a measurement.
{"material": "CuAl on H-terminated diamond(110)", "family": "contacts to diamond", "design": {"semiconductor": "diamond", "face": "(110)", "contact": "CuAl", "termination": "H"}, "name": "CuAl on H-terminated diamond(110)", "semiconductor": "diamond", "semiconductor_face": "(110)", "contact": "CuAl", "contact_structure": "relaxed from COD 9017528", "contact_space_group": "C2/m", "spin": "none, so any magnetic order is left out", "terminating_element": "H", "segregated_element": null, "method": "Periodic cells of alternating semiconductor and contact, each with two interfaces and its own orientation of the contact, which takes the strain. The learned potential PET-MAD chose each cell's endings and arrangement. Our DFT code then relaxed all but the semiconductor's middle in r²SCAN (PAW, 480 eV). A barrier joins r²SCAN's Fermi level to the bulk's HSE06 band edges through the electrostatic potential in that middle, with spin–orbit coupling in the valence edge. It and the interface energy are means of the cell's two interfaces. The interface energy is against the bulk semiconductor and the strained contact, whose strain energy is the learned potential's, at the chemical potentials given, which are in the middle of any range that is left free, and against the pure element for any added atoms. That with no reservoir has each cell at the potentials that favour it least, of those that the two crystals allow. A relaxation has settled once its forces are under 0.12 eV/Å and the next step promises under 0.03 eV, or once they are under 0.35 eV/Å and two steps have gained under 0.03 eV.", "check_against_measurements": {"summary": "This method failed its comparison with measurements on such contacts. Against published hole barriers of 38 contacts on bare or terminated diamond, it was 0.62 eV off (root mean square), and 0.31 eV too high on average. The difference between two contacts or terminations was 0.66 eV off, which ties with the 0.67 eV of predicting none. Compounds and interface energies are unchecked. That comparison came before terminated faces were made to keep their order, and a rerun of most of those cases was no better. The calculated gap is 5.30 eV, against a measured 5.47 (as quoted by Baumann and Nemanich, Journal of Applied Physics 83, 2072, 1998). So these values are this method's, and aren't known to be a real contact's.", "properties": {}}, "notes": ["every interface is clean and at 0 K; the search lets the outer 3 to 4 Å of each crystal mix, which for a reactive metal can take up most or all of the contact, as that may be only 11 Å thick", "the search is short and can miss the lowest arrangement, and the barriers have no image lowering or band bending", "the k-mesh is shifted to leave out the zone's centre, so states at a band's very edge aren't sampled; a negative barrier means that the Fermi level lies in the band, and its size is rough", "VASP supplied the band edges' small steps from the k-mesh to the true extrema, and the spin–orbit shift", "each face has one terminating atom for each of its outer atoms, and the search favoured arrangements that keep that layer on it under the contact"], "caution": "Some of these results are doubtful; see the notes after them.", "electron_barrier_eV": 4.92, "hole_barrier_eV": 0.38, "hse06_band_gap_eV": 5.3, "interface_energy_J_per_m2": 0.6, "interface_energy_with_no_reservoir_J_per_m2": 0.71, "values_are": "means over the cells", "cells_without_a_result": 0, "barrier_standard_error_eV": 0.07, "barrier_standard_error_is": "from the 0.14 eV by which such a contact's cells usually scatter", "chemical_potentials_against_the_elements_eV": {"C": 0.0, "Cu": -0.24, "Al": -0.24}, "cells": [{"contact_face": "(310)", "contact_strains_percent": [4.0, -3.6], "area_angstrom2": 53.8, "formula": "C180H24Al25Cu24", "electron_barrier_eV": 4.87, "hole_barrier_eV": 0.43, "interface_energy_J_per_m2": 0.61, "k_mesh": [4, 4, 1], "largest_force_eV_per_angstrom": 0.336, "relaxation_settled": true, "thickest_mixed_layer_angstrom": 0.0, "contact_atoms": 49, "contact_atoms_over_3.6_angstrom_from_the_semiconductors": 47, "structure_from_the_learned_potential": {"lattice_angstrom": [[0.0, 7.121, 0.0], [-7.553, -3.561, 0.0], [0.075, -0.859, 35.897]], "species": ["Cu", "Al", "Cu", "Al", "Cu", "Cu", "Al", "Al", "Al", "Cu", "Al", "Cu", "H", "H", "H", "H", "H", "H", "H", "H", "H", "H", "H", "H", "C", "C", "C", "C", "C", "C", "C", "C", "C", "C", "C", "C", "C", "C", "C", "C", "C", "C", "C", "C", "C", "C", "C", "C", "C", "C", "C", "C", "C", "C", "C", "C", "C", "C", "C", "C", "C", "C", "C", "C", "C", "C", "C", "C", "C", "C", "C", "C", "C", "C", "C", "C", "C", "C", "C", "C", "C", "C", "C", "C", "C", "C", "C", "C", "C", "C", "C", "C", "C", "C", "C", "C", "C", "C", "C", "C", "C", "C", "C", "C", "C", "C", "C", "C", "C", "C", "C", "C", "C", "C", "C", "C", "C", "C", "C", "C", "C", "C", "C", "C", "C", "C", "C", "C", "C", "C", "C", "C", "C", "C", "C", "C", "C", "C", "C", "C", "C", "C", "C", "C", "C", "C", "C", "C", "C", "C", "C", "C", "C", "C", "C", "C", "C", "C", "C", "C", "C", "C", "C", "C", "C", "C", "C", "C", "C", "C", "C", "C", "C", "C", "C", "C", "C", "C", "C", "C", "C", "C", "C", "C", "C", "C", "C", "C", "C", "C", "C", "C", "C", "C", "C", "C", "C", "C", "C", "C", "C", "C", "C", "C", "H", "H", "H", "H", "H", "H", "H", "H", "H", "H", "H", "H", "Cu", "Al", "Cu", "Al", "Al", "Al", "Cu", "Cu", "Al", "Cu", "Al", "Cu", "Cu", "Al", "Al", "Al", "Cu", "Cu", "Al", "Cu", "Al", "Cu", "Cu", "Al", "Al", "Al", "Cu", "Cu", "Al", "Cu", "Al", "Cu", "Cu", "Al", "Al", "Al", "Cu"], "cartesian_positions_angstrom": [[-3.127, -0.591, -15.406], [-0.724, 0.279, -15.143], [-6.028, 2.857, -14.748], [-3.775, 1.941, -14.368], [-1.507, 2.817, -14.095], [-6.736, -1.776, -13.817], [-7.058, 0.74, -13.681], [-2.183, 5.158, -13.414], [-4.59, -0.477, -13.333], [-2.275, 0.49, -13.16], [-4.809, 4.028, -13.026], [-0.07, 6.561, -12.91], [-3.779, 1.207, -10.332], [-0.003, 6.797, -10.335], [-2.517, 3.241, -10.328], [-1.26, 1.206, -10.332], [-0.001, 3.256, -10.322], [-5.032, 3.253, -10.318], [-6.29, 1.206, -10.324], [-2.511, -0.314, -10.324], [-6.302, -2.354, -10.328], [-1.257, 4.766, -10.32], [-5.036, -0.32, -10.325], [-3.776, 4.763, -10.316], [-3.777, 1.796, -9.41], [-2.519, 2.651, -9.408], [-0.003, 2.656, -9.408], [-5.033, 2.65, -9.4], [-6.29, 1.797, -9.404], [0.003, 6.207, -9.407], [-1.259, 5.36, -9.403], [-1.261, 1.796, -9.41], [-2.516, -0.906, -9.405], [-6.298, -1.761, -9.409], [-3.774, -1.759, -9.401], [-5.035, -0.912, -9.406], [-2.516, 3.56, -8.178], [-3.778, 0.888, -8.178], [-1.258, 0.886, -8.177], [-7.554, -3.56, -8.179], [-5.036, 3.566, -8.177], [-6.297, -2.674, -8.18], [-2.519, 0.005, -8.176], [-0.0, 3.566, -8.176], [-3.774, 4.447, -8.175], [-6.293, 0.886, -8.175], [-5.035, -0.001, -8.175], [-1.26, 4.448, -8.174], [-1.259, 1.776, -6.917], [-3.778, 1.779, -6.916], [-3.776, -1.783, -6.916], [-6.297, -1.783, -6.918], [-2.516, 2.668, -6.918], [-6.293, 1.779, -6.916], [-7.557, -0.891, -6.919], [-5.036, 2.674, -6.916], [-5.035, -0.894, -6.915], [-7.552, 2.67, -6.917], [-2.518, -0.889, -6.916], [-1.258, 5.34, -6.916], [-1.26, 0.891, -5.661], [-5.035, -0.002, -5.661], [-6.298, -2.67, -5.659], [-6.293, 0.888, -5.661], [-3.778, 0.891, -5.659], [-3.776, 4.45, -5.661], [-0.003, -0.0, -5.66], [-2.519, 3.557, -5.66], [-1.26, 4.448, -5.66], [-7.553, -0.002, -5.662], [-2.518, 0.002, -5.661], [-5.037, 3.563, -5.659], [0.0, 6.23, -4.403], [-6.294, -1.78, -4.404], [-1.259, 1.779, -4.405], [-0.0, 2.668, -4.404], [-2.517, -0.89, -4.407], [-5.035, -0.892, -4.404], [-6.295, 1.779, -4.406], [-1.259, 5.34, -4.404], [-5.036, 2.669, -4.406], [-2.517, 2.668, -4.403], [-3.776, 1.781, -4.402], [-3.775, -1.781, -4.405], [0.0, 0.0, -3.147], [-1.259, 4.451, -3.147], [0.0, 3.561, -3.147], [-1.259, 0.89, -3.147], [-5.036, 3.561, -3.147], [-6.294, 0.89, -3.147], [-5.036, 0.0, -3.147], [-6.294, -2.67, -3.147], [-2.518, 3.561, -3.147], [-3.777, 0.89, -3.147], [-2.518, 0.0, -3.147], [-3.777, 4.451, -3.147], [-6.294, -1.78, -1.888], [0.0, 6.231, -1.888], [-6.294, 1.78, -1.888], [0.0, 2.67, -1.888], [-3.777, -1.78, -1.888], [-5.036, 2.67, -1.888], [-3.777, 1.78, -1.888], [-5.036, -0.89, -1.888], [-1.259, 5.341, -1.888], [-2.518, 2.67, -1.888], [-1.259, 1.78, -1.888], [-2.518, -0.89, -1.888], [-5.036, 0.0, -0.629], [-6.294, -2.67, -0.629], [-5.036, 3.561, -0.629], [-6.294, 0.89, -0.629], [-2.518, 0.0, -0.629], [-3.777, 4.451, -0.629], [-2.518, 3.561, -0.629], [-3.777, 0.89, -0.629], [0.0, 0.0, -0.629], [-1.259, 4.451, -0.629], [0.0, 3.561, -0.629], [-1.259, 0.89, -0.629], [-3.777, 1.78, 0.629], [-5.036, -0.89, 0.629], [-3.777, -1.78, 0.629], [-5.036, 2.67, 0.629], [-1.259, 1.78, 0.629], [-2.518, -0.89, 0.629], [-1.259, 5.341, 0.629], [-2.518, 2.67, 0.629], [-6.294, -1.78, 0.629], [-7.553, 2.67, 0.629], [-6.294, 1.78, 0.629], [-7.553, -0.89, 0.629], [-2.518, 3.561, 1.888], [-3.777, 0.89, 1.888], [-2.518, 0.0, 1.888], [-3.777, 4.451, 1.888], [0.0, 3.561, 1.888], [-1.259, 0.89, 1.888], [0.0, 0.0, 1.888], [-1.259, 4.451, 1.888], [-5.036, 0.0, 1.888], [-6.294, -2.67, 1.888], [-5.036, 3.561, 1.888], [-6.294, 0.89, 1.888], [-1.259, 5.341, 3.147], [-2.518, 2.67, 3.147], [-1.259, 1.78, 3.147], [-2.518, -0.89, 3.147], [-6.294, 1.78, 3.147], [-7.553, -0.89, 3.147], [-6.294, -1.78, 3.147], [-7.553, 2.67, 3.147], [-3.777, 1.78, 3.147], [-5.036, -0.89, 3.147], [-3.777, -1.78, 3.147], [-5.036, 2.67, 3.147], [-2.524, 0.001, 4.403], [-2.522, 3.561, 4.406], [-5.039, -0.001, 4.405], [-3.781, 0.891, 4.404], [-1.264, 0.891, 4.406], [-0.005, 3.56, 4.408], [-6.299, -2.667, 4.41], [-1.263, 4.453, 4.406], [-0.004, 0.001, 4.406], [-5.04, 3.561, 4.408], [-6.298, 0.891, 4.405], [-3.781, 4.452, 4.405], [-2.523, -0.888, 5.66], [-1.264, 1.778, 5.665], [-5.04, -0.889, 5.663], [-7.56, -0.89, 5.665], [-1.264, 5.342, 5.662], [-2.523, 2.672, 5.665], [-3.784, 1.778, 5.663], [-7.558, 2.672, 5.663], [-6.3, -1.78, 5.669], [-6.301, 1.779, 5.663], [-3.782, -1.784, 5.665], [-5.043, 2.672, 5.667], [-0.006, 0.001, 6.922], [-7.56, 0.004, 6.922], [-2.526, 0.003, 6.92], [-2.526, 3.566, 6.924], [-1.265, 0.885, 6.924], [-1.267, 4.449, 6.919], [-5.042, 0.005, 6.92], [-6.301, 0.889, 6.921], [-3.784, 0.89, 6.924], [-3.785, 4.448, 6.926], [-6.302, -2.674, 6.928], [-5.043, 3.564, 6.925], [-1.267, 1.801, 8.15], [-0.008, 6.214, 8.153], [-2.526, 2.657, 8.156], [-5.044, -0.901, 8.151], [-3.786, -1.759, 8.15], [-2.526, -0.905, 8.15], [-1.268, 5.36, 8.149], [-0.008, 2.657, 8.156], [-6.302, 1.797, 8.154], [-5.043, 2.656, 8.157], [-3.784, 1.799, 8.154], [-6.302, -1.759, 8.155], [-1.262, 1.196, 9.069], [-0.008, 6.808, 9.072], [-2.526, 3.253, 9.073], [-2.526, -0.308, 9.065], [-5.041, -0.307, 9.069], [-1.271, 4.762, 9.064], [-3.787, 4.764, 9.068], [-6.303, 1.2, 9.07], [-0.012, 3.254, 9.073], [-3.78, 1.2, 9.07], [-5.042, 3.249, 9.076], [-6.298, -2.354, 9.079], [-6.058, -1.64, 11.639], [-1.343, 0.891, 11.758], [-3.854, 4.435, 11.892], [-1.538, 5.393, 12.062], [-3.948, -0.234, 12.141], [-6.625, 0.622, 12.409], [-6.952, 3.142, 12.542], [-4.626, 2.108, 12.821], [-2.36, 2.985, 13.101], [-0.109, 2.066, 13.469], [-5.408, -2.475, 13.868], [-3.004, 5.515, 14.132], [-0.75, 4.446, 14.395], [-0.973, -0.152, 14.622], [-6.084, 2.03, 14.741], [-3.669, 0.652, 14.828], [-3.897, 3.167, 15.194], [-1.593, 2.122, 15.437], [-6.794, -0.633, 15.652], [-4.567, -1.54, 16.035], [-2.328, 4.693, 16.432], [-7.525, 1.947, 16.638], [-5.229, 0.887, 16.895], [-5.465, 3.411, 17.23], [-3.029, 2.031, 17.311], [-0.597, 0.651, 17.392], [-0.829, 3.173, 17.729], [-6.083, -1.443, 17.984], [-3.724, -0.63, 18.19], [-1.487, 5.602, 18.588], [-6.815, 1.132, 18.968], [-4.464, 1.943, 19.185], [-2.161, 0.896, 19.43], [-2.394, 3.412, 19.793], [-7.527, -1.526, 19.881], [-5.09, 4.215, 20.0], [-5.304, -0.383, 20.228]]}, "structure_relaxed_in_r2scan": {"lattice_angstrom": [[0.0, 7.121, 0.0], [-7.553, -3.561, 0.0], [0.09, -0.901, 35.898]], "species": ["Cu", "Al", "Cu", "Al", "Cu", "Cu", "Al", "Al", "Al", "Cu", "Al", "Cu", "H", "H", "H", "H", "H", "H", "H", "H", "H", "H", "H", "H", "C", "C", "C", "C", "C", "C", "C", "C", "C", "C", "C", "C", "C", "C", "C", "C", "C", "C", "C", "C", "C", "C", "C", "C", "C", "C", "C", "C", "C", "C", "C", "C", "C", "C", "C", "C", "C", "C", "C", "C", "C", "C", "C", "C", "C", "C", "C", "C", "C", "C", "C", "C", "C", "C", "C", "C", "C", "C", "C", "C", "C", "C", "C", "C", "C", "C", "C", "C", "C", "C", "C", "C", "C", "C", "C", "C", "C", "C", "C", "C", "C", "C", "C", "C", "C", "C", "C", "C", "C", "C", "C", "C", "C", "C", "C", "C", "C", "C", "C", "C", "C", "C", "C", "C", "C", "C", "C", "C", "C", "C", "C", "C", "C", "C", "C", "C", "C", "C", "C", "C", "C", "C", "C", "C", "C", "C", "C", "C", "C", "C", "C", "C", "C", "C", "C", "C", "C", "C", "C", "C", "C", "C", "C", "C", "C", "C", "C", "C", "C", "C", "C", "C", "C", "C", "C", "C", "C", "C", "C", "C", "C", "C", "C", "C", "C", "C", "C", "C", "C", "C", "C", "C", "C", "C", "C", "C", "C", "C", "C", "C", "H", "H", "H", "H", "H", "H", "H", "H", "H", "H", "H", "H", "Cu", "Al", "Cu", "Al", "Al", "Al", "Cu", "Cu", "Al", "Cu", "Al", "Cu", "Cu", "Al", "Al", "Al", "Cu", "Cu", "Al", "Cu", "Al", "Cu", "Cu", "Al", "Al", "Al", "Cu", "Cu", "Al", "Cu", "Al", "Cu", "Cu", "Al", "Al", "Al", "Cu"], "cartesian_positions_angstrom": [[-3.148, -0.581, -15.384], [-0.738, 0.316, -15.118], [-6.044, 2.832, -14.723], [-3.771, 1.889, -14.414], [-1.516, 2.789, -14.082], [-6.713, -1.795, -13.806], [-7.096, 0.724, -13.609], [-2.165, 5.159, -13.34], [-4.57, -0.479, -13.274], [-2.277, 0.509, -13.142], [-4.714, 4.035, -13.112], [-0.084, 6.596, -12.919], [-3.77, 1.186, -10.335], [-0.003, 6.802, -10.344], [-2.52, 3.241, -10.34], [-1.264, 1.198, -10.335], [-0.006, 3.239, -10.339], [-5.041, 3.233, -10.342], [-6.284, 1.198, -10.333], [-2.522, -0.321, -10.336], [-6.296, -2.359, -10.341], [-1.263, 4.769, -10.332], [-5.032, -0.304, -10.337], [-3.766, 4.769, -10.331], [-3.778, 1.792, -9.427], [-2.527, 2.654, -9.42], [-0.002, 2.648, -9.422], [-5.035, 2.644, -9.418], [-6.294, 1.797, -9.42], [0.001, 6.211, -9.418], [-1.258, 5.361, -9.414], [-1.267, 1.796, -9.421], [-2.514, -0.908, -9.415], [-6.291, -1.765, -9.424], [-3.774, -1.758, -9.414], [-5.036, -0.903, -9.422], [-2.52, 3.565, -8.188], [-3.775, 0.891, -8.193], [-1.259, 0.889, -8.187], [-7.553, -3.556, -8.191], [-5.035, 3.563, -8.19], [-6.296, -2.673, -8.191], [-2.517, 0.005, -8.189], [-0.002, 3.562, -8.188], [-3.778, 4.447, -8.188], [-6.297, 0.886, -8.188], [-5.032, 0.008, -8.193], [-1.262, 4.447, -8.187], [-1.257, 1.784, -6.925], [-3.773, 1.776, -6.924], [-3.779, -1.777, -6.924], [-6.293, -1.779, -6.924], [-2.518, 2.672, -6.924], [-6.295, 1.783, -6.926], [-7.554, -0.892, -6.926], [-5.033, 2.666, -6.926], [-5.038, -0.884, -6.929], [-7.554, 2.674, -6.926], [-2.517, -0.892, -6.927], [-1.254, 5.343, -6.926], [-1.266, 0.892, -5.668], [-5.032, 0.001, -5.667], [-6.291, -2.674, -5.665], [-6.292, 0.889, -5.666], [-3.774, 0.887, -5.663], [-3.783, 4.449, -5.668], [-0.002, 0.004, -5.665], [-2.519, 3.565, -5.665], [-1.258, 4.451, -5.667], [-7.547, -0.0, -5.668], [-2.515, -0.004, -5.666], [-5.032, 3.556, -5.669], [-0.003, 6.232, -4.406], [-6.293, -1.781, -4.405], [-1.257, 1.781, -4.406], [-0.0, 2.671, -4.406], [-2.519, -0.891, -4.406], [-5.039, -0.89, -4.409], [-6.295, 1.781, -4.408], [-1.257, 5.34, -4.405], [-5.038, 2.67, -4.406], [-2.518, 2.672, -4.408], [-3.774, 1.781, -4.407], [-3.775, -1.78, -4.409], [0.0, 0.0, -3.147], [-1.259, 4.451, -3.147], [0.0, 3.561, -3.147], [-1.259, 0.89, -3.147], [-5.036, 3.561, -3.147], [-6.294, 0.89, -3.147], [-5.036, 0.0, -3.147], [-6.294, -2.67, -3.147], [-2.518, 3.561, -3.147], [-3.777, 0.89, -3.147], [-2.518, 0.0, -3.147], [-3.777, 4.451, -3.147], [-6.294, -1.78, -1.888], [0.0, 6.231, -1.888], [-6.294, 1.78, -1.888], [0.0, 2.67, -1.888], [-3.777, -1.78, -1.888], [-5.036, 2.67, -1.888], [-3.777, 1.78, -1.888], [-5.036, -0.89, -1.888], [-1.259, 5.341, -1.888], [-2.518, 2.67, -1.888], [-1.259, 1.78, -1.888], [-2.518, -0.89, -1.888], [-5.036, 0.0, -0.629], [-6.294, -2.67, -0.629], [-5.036, 3.561, -0.629], [-6.294, 0.89, -0.629], [-2.518, 0.0, -0.629], [-3.777, 4.451, -0.629], [-2.518, 3.561, -0.629], [-3.777, 0.89, -0.629], [0.0, 0.0, -0.629], [-1.259, 4.451, -0.629], [0.0, 3.561, -0.629], [-1.259, 0.89, -0.629], [-3.777, 1.78, 0.629], [-5.036, -0.89, 0.629], [-3.777, -1.78, 0.629], [-5.036, 2.67, 0.629], [-1.259, 1.78, 0.629], [-2.518, -0.89, 0.629], [-1.259, 5.341, 0.629], [-2.518, 2.67, 0.629], [-6.294, -1.78, 0.629], [-7.553, 2.67, 0.629], [-6.294, 1.78, 0.629], [-7.553, -0.89, 0.629], [-2.518, 3.561, 1.888], [-3.777, 0.89, 1.888], [-2.518, 0.0, 1.888], [-3.777, 4.451, 1.888], [0.0, 3.561, 1.888], [-1.259, 0.89, 1.888], [0.0, 0.0, 1.888], [-1.259, 4.451, 1.888], [-5.036, 0.0, 1.888], [-6.294, -2.67, 1.888], [-5.036, 3.561, 1.888], [-6.294, 0.89, 1.888], [-1.259, 5.341, 3.147], [-2.518, 2.67, 3.147], [-1.259, 1.78, 3.147], [-2.518, -0.89, 3.147], [-6.294, 1.78, 3.147], [-7.553, -0.89, 3.147], [-6.294, -1.78, 3.147], [-7.553, 2.67, 3.147], [-3.777, 1.78, 3.147], [-5.036, -0.89, 3.147], [-3.777, -1.78, 3.147], [-5.036, 2.67, 3.147], [-2.516, 0.004, 4.403], [-2.514, 3.565, 4.404], [-5.036, 0.003, 4.404], [-3.78, 0.889, 4.406], [-1.26, 0.889, 4.405], [0.004, 3.564, 4.404], [-6.298, -2.672, 4.404], [-1.257, 4.451, 4.404], [-0.001, 0.002, 4.405], [-5.033, 3.565, 4.403], [-6.296, 0.891, 4.406], [-3.777, 4.451, 4.404], [-2.517, -0.89, 5.661], [-1.257, 1.78, 5.663], [-5.036, -0.888, 5.663], [-7.554, -0.89, 5.663], [-1.256, 5.342, 5.662], [-2.518, 2.67, 5.661], [-3.776, 1.783, 5.663], [-7.552, 2.669, 5.661], [-6.292, -1.78, 5.663], [-6.292, 1.78, 5.665], [-3.775, -1.776, 5.66], [-5.038, 2.672, 5.66], [0.001, 0.004, 6.927], [-7.553, 0.007, 6.926], [-2.517, 0.004, 6.926], [-2.515, 3.564, 6.928], [-1.26, 0.884, 6.931], [-1.259, 4.446, 6.926], [-5.034, 0.004, 6.929], [-6.294, 0.883, 6.931], [-3.777, 0.883, 6.926], [-3.779, 4.444, 6.923], [-6.295, -2.678, 6.928], [-5.036, 3.564, 6.928], [-1.255, 1.806, 8.156], [0.002, 6.216, 8.159], [-2.52, 2.649, 8.157], [-5.036, -0.905, 8.158], [-3.78, -1.761, 8.152], [-2.523, -0.908, 8.153], [-1.26, 5.367, 8.149], [0.004, 2.658, 8.159], [-6.296, 1.797, 8.162], [-5.037, 2.649, 8.157], [-3.777, 1.796, 8.159], [-6.292, -1.76, 8.154], [-1.251, 1.207, 9.076], [0.007, 6.813, 9.073], [-2.516, 3.242, 9.073], [-2.519, -0.315, 9.069], [-5.037, -0.308, 9.072], [-1.259, 4.766, 9.062], [-3.777, 4.774, 9.075], [-6.294, 1.198, 9.073], [0.004, 3.259, 9.072], [-3.78, 1.205, 9.077], [-5.038, 3.241, 9.073], [-6.287, -2.355, 9.076], [-6.052, -1.653, 11.662], [-1.42, 0.906, 11.844], [-3.86, 4.434, 11.878], [-1.568, 5.42, 12.015], [-3.971, -0.215, 12.082], [-6.595, 0.658, 12.348], [-6.978, 3.176, 12.543], [-4.623, 2.155, 12.82], [-2.368, 3.052, 13.149], [-0.096, 2.11, 13.461], [-5.4, -2.495, 13.858], [-2.992, 5.524, 14.123], [-0.734, 4.471, 14.394], [-0.954, -0.144, 14.666], [-6.066, 2.041, 14.752], [-3.665, 0.669, 14.806], [-3.902, 3.198, 15.209], [-1.581, 2.116, 15.443], [-6.795, -0.614, 15.65], [-4.554, -1.537, 16.044], [-2.312, 4.692, 16.415], [-7.51, 1.94, 16.654], [-5.218, 0.847, 16.896], [-5.466, 3.392, 17.252], [-3.025, 2.023, 17.318], [-0.584, 0.654, 17.384], [-0.832, 3.198, 17.74], [-6.093, -1.455, 17.982], [-3.738, -0.646, 18.222], [-1.495, 5.581, 18.593], [-6.807, 1.098, 18.986], [-4.468, 1.928, 19.194], [-2.146, 0.845, 19.427], [-2.384, 3.374, 19.832], [-7.536, -1.558, 19.885], [-5.096, 4.189, 19.969], [-5.316, -0.428, 20.242]]}}, {"contact_face": "(111)", "contact_strains_percent": [-1.3, -5.5], "area_angstrom2": 44.8, "formula": "C140H20Al25Cu21", "electron_barrier_eV": 4.91, "hole_barrier_eV": 0.39, "interface_energy_J_per_m2": 0.59, "k_mesh": [4, 4, 1], "largest_force_eV_per_angstrom": 0.195, "relaxation_settled": true, "thickest_mixed_layer_angstrom": 0.0, "contact_atoms": 46, "contact_atoms_over_3.6_angstrom_from_the_semiconductors": 46, "structure_from_the_learned_potential": {"lattice_angstrom": [[-5.035, -3.561, 0.0], [2.518, -7.121, 0.0], [2.039, -0.547, 36.656]], "species": ["Al", "Cu", "Cu", "Cu", "Cu", "Al", "Al", "Al", "Cu", "Al", "Al", "H", "H", "H", "H", "H", "H", "H", "H", "H", "H", "C", "C", "C", "C", "C", "C", "C", "C", "C", "C", "C", "C", "C", "C", "C", "C", "C", "C", "C", "C", "C", "C", "C", "C", "C", "C", "C", "C", "C", "C", "C", "C", "C", "C", "C", "C", "C", "C", "C", "C", "C", "C", "C", "C", "C", "C", "C", "C", "C", "C", "C", "C", "C", "C", "C", "C", "C", "C", "C", "C", "C", "C", "C", "C", "C", "C", "C", "C", "C", "C", "C", "C", "C", "C", "C", "C", "C", "C", "C", "C", "C", "C", "C", "C", "C", "C", "C", "C", "C", "C", "C", "C", "C", "C", "C", "C", "C", "C", "C", "C", "C", "C", "C", "C", "C", "C", "C", "C", "C", "C", "C", "C", "C", "C", "C", "C", "C", "C", "C", "C", "C", "C", "C", "C", "C", "C", "C", "C", "C", "C", "C", "C", "C", "C", "C", "C", "C", "C", "C", "C", "H", "H", "H", "H", "H", "H", "H", "H", "H", "H", "Al", "Al", "Cu", "Al", "Al", "Al", "Cu", "Cu", "Cu", "Cu", "Al", "Al", "Al", "Cu", "Al", "Al", "Cu", "Cu", "Cu", "Cu", "Al", "Al", "Al", "Cu", "Al", "Al", "Cu", "Cu", "Cu", "Cu", "Al", "Al", "Al", "Cu", "Al"], "cartesian_positions_angstrom": [[1.184, -4.125, -14.987], [2.292, -6.179, -14.116], [-1.585, -7.49, -14.115], [-2.973, -3.641, -13.738], [-1.771, -1.41, -13.695], [-0.598, -3.494, -12.896], [-2.671, -5.787, -12.623], [0.078, -6.396, -12.523], [1.551, -4.494, -12.477], [0.11, -0.685, -12.225], [-1.187, -8.918, -12.049], [-2.526, -4.131, -9.069], [-1.261, -9.225, -9.07], [-1.257, -2.09, -9.065], [-3.783, -5.658, -9.064], [1.253, -5.659, -9.07], [-0.0, -4.132, -9.07], [-0.002, -0.572, -9.066], [-2.522, -7.702, -9.07], [-1.266, -5.654, -9.06], [-0.012, -7.691, -9.061], [-1.26, -2.689, -8.151], [1.255, -6.252, -8.152], [-2.52, -3.541, -8.149], [-3.78, -6.251, -8.146], [-1.266, -6.252, -8.146], [-0.002, -3.544, -8.15], [-2.521, -7.107, -8.153], [-0.007, -7.099, -8.143], [-3.778, -2.689, -8.147], [-2.518, -10.66, -8.148], [-2.519, -4.457, -6.922], [-1.258, -5.338, -6.92], [-3.778, -5.34, -6.916], [1.258, -5.342, -6.922], [-1.263, -8.898, -6.92], [-1.262, -1.776, -6.922], [-0.005, -8.015, -6.918], [-0.001, -0.895, -6.922], [0.002, -4.455, -6.92], [-2.522, -8.014, -6.919], [-2.516, -10.686, -5.663], [-0.001, -3.562, -5.663], [-2.516, -3.565, -5.663], [-1.257, -9.791, -5.662], [-2.513, -7.124, -5.66], [0.003, -7.123, -5.659], [1.263, -6.231, -5.662], [-3.774, -6.233, -5.658], [-1.26, -2.668, -5.663], [-1.256, -6.23, -5.661], [-0.0, -0.889, -4.405], [0.005, -4.449, -4.405], [-2.514, -8.009, -4.402], [-2.515, -4.451, -4.405], [-3.776, -5.34, -4.402], [-1.254, -5.34, -4.403], [1.264, -5.341, -4.406], [0.002, -8.012, -4.402], [-1.257, -1.781, -4.405], [-1.257, -8.901, -4.405], [0.0, -3.561, -3.147], [-1.259, -6.231, -3.147], [2.518, -7.121, -3.147], [-1.259, -2.67, -3.147], [-2.518, -7.121, -3.147], [1.259, -6.231, -3.147], [-2.518, -3.561, -3.147], [-3.777, -6.231, -3.147], [0.0, -7.121, -3.147], [-1.259, -9.792, -3.147], [-3.777, -5.341, -1.888], [0.0, -4.451, -1.888], [-1.259, -8.902, -1.888], [0.0, -0.89, -1.888], [-1.259, -5.341, -1.888], [-2.518, -8.011, -1.888], [-1.259, -1.78, -1.888], [-2.518, -4.451, -1.888], [1.259, -5.341, -1.888], [0.0, -8.011, -1.888], [-2.518, -3.561, -0.629], [-3.777, -6.231, -0.629], [0.0, -7.121, -0.629], [-1.259, -9.792, -0.629], [0.0, -3.561, -0.629], [-1.259, -6.231, -0.629], [0.0, 0.0, -0.629], [-1.259, -2.67, -0.629], [-2.518, -7.121, -0.629], [1.259, -6.231, -0.629], [-1.259, -1.78, 0.629], [-2.518, -4.451, 0.629], [1.259, -5.341, 0.629], [0.0, -8.011, 0.629], [-3.777, -5.341, 0.629], [0.0, -4.451, 0.629], [-1.259, -8.902, 0.629], [0.0, -0.89, 0.629], [-1.259, -5.341, 0.629], [-2.518, -8.011, 0.629], [0.0, 0.0, 1.888], [-1.259, -2.67, 1.888], [-2.518, -7.121, 1.888], [1.259, -6.231, 1.888], [-2.518, -3.561, 1.888], [-3.777, -6.231, 1.888], [0.0, -7.121, 1.888], [-1.259, -9.792, 1.888], [0.0, -3.561, 1.888], [-1.259, -6.231, 1.888], [-1.259, -8.902, 3.147], [0.0, -0.89, 3.147], [-1.259, -5.341, 3.147], [-2.518, -8.011, 3.147], [-1.259, -1.78, 3.147], [-2.518, -4.451, 3.147], [1.259, -5.341, 3.147], [0.0, -8.011, 3.147], [-3.777, -5.341, 3.147], [0.0, -4.451, 3.147], [-0.005, -3.559, 4.402], [0.0, -7.121, 4.406], [-2.518, -10.682, 4.404], [-2.519, -7.121, 4.405], [-1.259, -6.23, 4.406], [-3.779, -6.234, 4.402], [-1.265, -2.672, 4.402], [-2.524, -3.559, 4.401], [-3.78, -2.669, 4.404], [1.259, -6.23, 4.407], [-1.266, -5.34, 5.664], [-2.524, -4.446, 5.658], [-0.001, -0.888, 5.661], [0.001, -8.012, 5.662], [-2.52, -8.011, 5.662], [-1.258, -1.785, 5.659], [-0.004, -4.449, 5.66], [1.256, -5.343, 5.665], [-3.778, -5.346, 5.659], [-1.26, -8.904, 5.663], [-1.262, -6.234, 6.92], [-1.263, -2.676, 6.917], [-0.005, -7.119, 6.92], [-2.522, -3.558, 6.919], [-0.002, -3.556, 6.918], [-2.52, -7.121, 6.922], [-3.778, -6.234, 6.92], [-3.78, -2.674, 6.921], [1.254, -6.237, 6.922], [-2.52, -10.679, 6.92], [-1.264, -1.764, 8.144], [-1.262, -5.318, 8.145], [-3.781, -5.321, 8.146], [-2.522, -4.47, 8.147], [-0.004, -8.033, 8.148], [-1.263, -8.882, 8.149], [-0.004, -4.468, 8.146], [-0.005, -0.912, 8.146], [-2.521, -8.03, 8.151], [1.255, -5.319, 8.146], [-1.261, -5.911, 9.062], [-1.265, -2.354, 9.064], [-3.782, -5.914, 9.064], [-1.262, -9.472, 9.068], [-2.516, -3.874, 9.063], [-0.005, -3.876, 9.064], [-0.0, -7.434, 9.062], [1.258, -5.914, 9.063], [-2.523, -7.434, 9.065], [-0.006, -0.317, 9.063], [-1.38, -2.585, 12.049], [-0.155, -0.142, 12.214], [0.919, -3.437, 12.473], [-2.64, -5.109, 12.542], [0.111, -5.708, 12.622], [-1.964, -7.998, 12.899], [-3.314, -2.97, 13.69], [0.41, -7.859, 13.735], [-0.977, -4.007, 14.12], [0.177, -1.76, 14.122], [1.294, -3.814, 14.984], [-0.353, -6.194, 15.38], [-2.807, -4.755, 15.399], [-1.552, -8.34, 15.406], [2.282, -6.903, 15.358], [-1.865, -2.148, 15.808], [-0.754, -4.207, 16.732], [0.431, -1.965, 16.737], [1.543, -5.274, 17.005], [-2.318, -6.592, 17.026], [-1.195, -8.64, 17.893], [-0.326, -0.302, 18.295], [-0.261, -6.025, 18.326], [-1.517, -2.462, 18.33], [-2.716, -4.621, 18.36], [0.675, -3.412, 18.763], [1.794, -5.458, 19.631], [-2.066, -6.77, 19.649], [-3.472, -2.959, 19.92], [0.229, -7.842, 19.927], [-1.172, -2.779, 20.848], [-2.816, -5.136, 21.284], [2.278, -7.283, 21.261], [1.034, -3.71, 21.251], [-0.178, -5.849, 21.27]]}, "structure_relaxed_in_r2scan": {"lattice_angstrom": [[-5.035, -3.561, 0.0], [2.518, -7.121, 0.0], [2.058, -0.496, 36.564]], "species": ["Al", "Cu", "Cu", "Cu", "Cu", "Al", "Al", "Al", "Cu", "Al", "Al", "H", "H", "H", "H", "H", "H", "H", "H", "H", "H", "C", "C", "C", "C", "C", "C", "C", "C", "C", "C", "C", "C", "C", "C", "C", "C", "C", "C", "C", "C", "C", "C", "C", "C", "C", "C", "C", "C", "C", "C", "C", "C", "C", "C", "C", "C", "C", "C", "C", "C", "C", "C", "C", "C", "C", "C", "C", "C", "C", "C", "C", "C", "C", "C", "C", "C", "C", "C", "C", "C", "C", "C", "C", "C", "C", "C", "C", "C", "C", "C", "C", "C", "C", "C", "C", "C", "C", "C", "C", "C", "C", "C", "C", "C", "C", "C", "C", "C", "C", "C", "C", "C", "C", "C", "C", "C", "C", "C", "C", "C", "C", "C", "C", "C", "C", "C", "C", "C", "C", "C", "C", "C", "C", "C", "C", "C", "C", "C", "C", "C", "C", "C", "C", "C", "C", "C", "C", "C", "C", "C", "C", "C", "C", "C", "C", "C", "C", "C", "C", "C", "H", "H", "H", "H", "H", "H", "H", "H", "H", "H", "Al", "Al", "Cu", "Al", "Al", "Al", "Cu", "Cu", "Cu", "Cu", "Al", "Al", "Al", "Cu", "Al", "Al", "Cu", "Cu", "Cu", "Cu", "Al", "Al", "Al", "Cu", "Al", "Al", "Cu", "Cu", "Cu", "Cu", "Al", "Al", "Al", "Cu", "Al"], "cartesian_positions_angstrom": [[1.165, -4.147, -14.882], [2.312, -6.156, -14.037], [-1.584, -7.475, -14.018], [-2.972, -3.665, -13.676], [-1.79, -1.428, -13.587], [-0.623, -3.506, -12.818], [-2.59, -5.772, -12.555], [0.1, -6.352, -12.545], [1.548, -4.447, -12.387], [0.147, -0.743, -12.214], [-1.222, -8.941, -11.987], [-2.516, -4.137, -9.073], [-1.266, -9.218, -9.064], [-1.264, -2.096, -9.078], [-3.776, -5.666, -9.076], [1.26, -5.657, -9.077], [0.002, -4.144, -9.074], [0.005, -0.575, -9.076], [-2.519, -7.698, -9.078], [-1.258, -5.66, -9.08], [-0.006, -7.696, -9.076], [-1.258, -2.689, -8.159], [1.257, -6.25, -8.16], [-2.517, -3.542, -8.157], [-3.778, -6.253, -8.155], [-1.26, -6.25, -8.161], [-0.001, -3.546, -8.16], [-2.517, -7.106, -8.159], [-0.003, -7.105, -8.157], [-3.78, -2.693, -8.147], [-2.52, -10.665, -8.155], [-2.521, -4.454, -6.926], [-1.262, -5.338, -6.929], [-3.776, -5.342, -6.924], [1.257, -5.341, -6.926], [-1.261, -8.899, -6.922], [-1.258, -1.777, -6.928], [-0.002, -8.018, -6.926], [0.002, -0.896, -6.926], [-0.002, -4.457, -6.928], [-2.52, -8.016, -6.926], [-2.518, -10.683, -5.665], [-0.002, -3.562, -5.666], [-2.517, -3.56, -5.664], [-1.259, -9.794, -5.662], [-2.517, -7.123, -5.664], [-0.002, -7.124, -5.664], [1.256, -6.233, -5.664], [-3.778, -6.235, -5.663], [-1.259, -2.669, -5.666], [-1.26, -6.23, -5.666], [0.0, -0.891, -4.406], [-0.001, -4.45, -4.406], [-2.52, -8.012, -4.405], [-2.517, -4.451, -4.406], [-3.775, -5.342, -4.407], [-1.258, -5.343, -4.408], [1.258, -5.343, -4.406], [-0.001, -8.012, -4.405], [-1.259, -1.781, -4.406], [-1.259, -8.902, -4.406], [0.0, -3.561, -3.147], [-1.259, -6.231, -3.147], [2.518, -7.121, -3.147], [-1.259, -2.67, -3.147], [-2.518, -7.121, -3.147], [1.259, -6.231, -3.147], [-2.518, -3.561, -3.147], [-3.777, -6.231, -3.147], [0.0, -7.121, -3.147], [-1.259, -9.792, -3.147], [-3.777, -5.341, -1.888], [0.0, -4.451, -1.888], [-1.259, -8.902, -1.888], [0.0, -0.89, -1.888], [-1.259, -5.341, -1.888], [-2.518, -8.011, -1.888], [-1.259, -1.78, -1.888], [-2.518, -4.451, -1.888], [1.259, -5.341, -1.888], [0.0, -8.011, -1.888], [-2.518, -3.561, -0.629], [-3.777, -6.231, -0.629], [0.0, -7.121, -0.629], [-1.259, -9.792, -0.629], [0.0, -3.561, -0.629], [-1.259, -6.231, -0.629], [0.0, 0.0, -0.629], [-1.259, -2.67, -0.629], [-2.518, -7.121, -0.629], [1.259, -6.231, -0.629], [-1.259, -1.78, 0.629], [-2.518, -4.451, 0.629], [1.259, -5.341, 0.629], [0.0, -8.011, 0.629], [-3.777, -5.341, 0.629], [0.0, -4.451, 0.629], [-1.259, -8.902, 0.629], [0.0, -0.89, 0.629], [-1.259, -5.341, 0.629], [-2.518, -8.011, 0.629], [0.0, 0.0, 1.888], [-1.259, -2.67, 1.888], [-2.518, -7.121, 1.888], [1.259, -6.231, 1.888], [-2.518, -3.561, 1.888], [-3.777, -6.231, 1.888], [0.0, -7.121, 1.888], [-1.259, -9.792, 1.888], [0.0, -3.561, 1.888], [-1.259, -6.231, 1.888], [-1.259, -8.902, 3.147], [0.0, -0.89, 3.147], [-1.259, -5.341, 3.147], [-2.518, -8.011, 3.147], [-1.259, -1.78, 3.147], [-2.518, -4.451, 3.147], [1.259, -5.341, 3.147], [0.0, -8.011, 3.147], [-3.777, -5.341, 3.147], [0.0, -4.451, 3.147], [-0.001, -3.562, 4.406], [-0.001, -7.122, 4.406], [-2.519, -10.682, 4.407], [-2.518, -7.122, 4.406], [-1.26, -6.23, 4.406], [-3.778, -6.231, 4.407], [-1.261, -2.671, 4.406], [-2.52, -3.562, 4.407], [-3.779, -2.669, 4.408], [1.256, -6.231, 4.406], [-1.258, -5.34, 5.664], [-2.519, -4.451, 5.666], [-0.0, -0.891, 5.665], [-0.0, -8.011, 5.665], [-2.518, -8.011, 5.664], [-1.259, -1.781, 5.665], [0.0, -4.451, 5.665], [1.259, -5.341, 5.665], [-3.778, -5.341, 5.666], [-1.258, -8.9, 5.666], [-1.259, -6.233, 6.926], [-1.26, -2.676, 6.925], [-0.001, -7.118, 6.926], [-2.521, -3.558, 6.928], [-0.001, -3.559, 6.926], [-2.516, -7.12, 6.928], [-3.777, -6.237, 6.925], [-3.778, -2.672, 6.928], [1.258, -6.234, 6.928], [-2.518, -10.678, 6.926], [-1.259, -1.764, 8.154], [-1.261, -5.323, 8.159], [-3.78, -5.324, 8.156], [-2.521, -4.471, 8.158], [0.002, -8.029, 8.158], [-1.256, -8.883, 8.16], [-0.001, -4.469, 8.158], [-0.002, -0.908, 8.156], [-2.518, -8.032, 8.159], [1.258, -5.326, 8.162], [-1.264, -5.916, 9.077], [-1.254, -2.357, 9.073], [-3.786, -5.918, 9.072], [-1.251, -9.48, 9.075], [-2.522, -3.879, 9.076], [-0.003, -3.876, 9.075], [0.004, -7.438, 9.078], [1.258, -5.918, 9.08], [-2.52, -7.44, 9.077], [-0.005, -0.318, 9.076], [-1.353, -2.586, 12.041], [-0.203, -0.102, 12.265], [0.914, -3.519, 12.441], [-2.673, -5.173, 12.597], [0.017, -5.755, 12.61], [-1.95, -8.019, 12.873], [-3.302, -2.977, 13.642], [0.399, -7.862, 13.732], [-0.991, -4.051, 14.072], [0.15, -1.809, 14.09], [1.296, -3.82, 14.937], [-0.358, -6.202, 15.378], [-2.82, -4.755, 15.388], [-1.554, -8.36, 15.368], [2.269, -6.934, 15.323], [-1.865, -2.162, 15.791], [-0.75, -4.197, 16.71], [0.425, -1.959, 16.727], [1.546, -5.295, 16.954], [-2.323, -6.604, 17.016], [-1.188, -8.622, 17.878], [-0.318, -0.29, 18.287], [-0.258, -6.012, 18.31], [-1.517, -2.451, 18.31], [-2.716, -4.613, 18.334], [0.671, -3.402, 18.744], [1.807, -5.42, 19.604], [-2.062, -6.728, 19.667], [-3.459, -2.944, 19.893], [0.234, -7.826, 19.91], [-1.169, -2.74, 20.829], [-2.785, -5.09, 21.298], [2.304, -7.268, 21.231], [1.038, -3.663, 21.252], [-0.158, -5.821, 21.242]]}}, {"contact_face": "(31-1)", "contact_strains_percent": [-1.3, -5.5], "area_angstrom2": 44.8, "formula": "C130H20Al24Cu22", "electron_barrier_eV": 4.95, "hole_barrier_eV": 0.35, "interface_energy_J_per_m2": 0.6, "rough_electron_barriers_at_the_semiconductors_upper_and_lower_faces_from_the_field_in_its_middle_eV": [4.88, 5.01], "k_mesh": [4, 4, 1], "largest_force_eV_per_angstrom": 0.266, "relaxation_settled": true, "thickest_mixed_layer_angstrom": 0.0, "contact_atoms": 46, "contact_atoms_over_3.6_angstrom_from_the_semiconductors": 46, "structure_from_the_learned_potential": {"lattice_angstrom": [[-5.035, 3.561, 0.0], [-2.518, -7.121, 0.0], [-0.659, -1.483, 35.195]], "species": ["Cu", "Cu", "Al", "Cu", "Al", "Al", "Cu", "Cu", "Al", "Al", "H", "H", "H", "H", "H", "H", "H", "H", "H", "H", "C", "C", "C", "C", "C", "C", "C", "C", "C", "C", "C", "C", "C", "C", "C", "C", "C", "C", "C", "C", "C", "C", "C", "C", "C", "C", "C", "C", "C", "C", "C", "C", "C", "C", "C", "C", "C", "C", "C", "C", "C", "C", "C", "C", "C", "C", "C", "C", "C", "C", "C", "C", "C", "C", "C", "C", "C", "C", "C", "C", "C", "C", "C", "C", "C", "C", "C", "C", "C", "C", "C", "C", "C", "C", "C", "C", "C", "C", "C", "C", "C", "C", "C", "C", "C", "C", "C", "C", "C", "C", "C", "C", "C", "C", "C", "C", "C", "C", "C", "C", "C", "C", "C", "C", "C", "C", "C", "C", "C", "C", "C", "C", "C", "C", "C", "C", "C", "C", "C", "C", "C", "C", "C", "C", "C", "C", "C", "C", "C", "C", "H", "H", "H", "H", "H", "H", "H", "H", "H", "H", "Al", "Al", "Cu", "Cu", "Al", "Al", "Cu", "Al", "Cu", "Cu", "Al", "Al", "Cu", "Cu", "Al", "Al", "Cu", "Al", "Cu", "Cu", "Al", "Al", "Cu", "Cu", "Al", "Al", "Cu", "Al", "Cu", "Cu", "Al", "Al", "Cu", "Cu", "Al", "Al"], "cartesian_positions_angstrom": [[-4.04, -1.82, -12.996], [-3.207, -4.057, -12.528], [-1.939, -0.57, -12.539], [-7.466, -2.778, -12.163], [-4.723, 2.077, -11.388], [-6.054, -0.786, -11.44], [-5.233, -3.161, -11.136], [-3.769, -0.11, -11.095], [-2.041, 1.649, -11.052], [-2.828, -2.384, -10.732], [-5.029, 3.243, -7.812], [-6.301, -2.348, -7.814], [-1.256, -2.369, -7.806], [-3.768, 1.201, -7.818], [-2.526, -0.315, -7.808], [-5.032, -0.312, -7.807], [-5.033, -3.88, -7.82], [-3.779, -5.924, -7.798], [-3.779, -2.339, -7.808], [-2.517, -3.876, -7.806], [-6.299, -1.76, -6.894], [-5.035, 2.647, -6.896], [-1.26, -1.765, -6.894], [-5.037, -4.468, -6.899], [-2.518, -0.911, -6.891], [-3.775, 1.796, -6.901], [-5.04, -0.908, -6.892], [-3.778, -5.32, -6.887], [-2.521, -4.471, -6.889], [-3.78, -1.753, -6.886], [-6.293, -2.674, -5.667], [-2.516, -7.119, -5.669], [-5.035, -3.559, -5.665], [-5.034, 0.001, -5.662], [-1.257, -2.676, -5.663], [-1.259, 0.881, -5.663], [-3.776, 0.886, -5.669], [-3.779, -2.675, -5.667], [-2.519, 0.001, -5.664], [-2.519, -3.555, -5.663], [-3.777, -5.343, -4.407], [-5.033, -0.896, -4.401], [-3.774, 1.776, -4.405], [-5.031, 2.674, -4.406], [-6.295, -1.785, -4.405], [-1.252, -1.784, -4.404], [-5.035, -4.449, -4.404], [-3.77, -1.784, -4.406], [-2.517, -4.452, -4.406], [-2.511, -0.892, -4.404], [-2.518, 0.0, -3.147], [-3.777, -2.67, -3.147], [-5.036, -3.561, -3.147], [-3.777, 0.89, -3.147], [0.0, 0.0, -3.147], [-1.259, -2.67, -3.147], [-2.518, -3.561, -3.147], [-1.259, 0.89, -3.147], [-5.036, 0.0, -3.147], [-6.294, -2.67, -3.147], [-3.777, -5.341, -1.888], [-2.518, -0.89, -1.888], [-3.777, -1.78, -1.888], [-5.036, -4.451, -1.888], [-6.294, -1.78, -1.888], [-5.036, 2.67, -1.888], [-1.259, -1.78, -1.888], [-2.518, -4.451, -1.888], [-3.777, 1.78, -1.888], [-5.036, -0.89, -1.888], [-2.518, -3.561, -0.629], [-1.259, 0.89, -0.629], [-2.518, 0.0, -0.629], [-3.777, -2.67, -0.629], [-5.036, 0.0, -0.629], [-6.294, -2.67, -0.629], [0.0, 0.0, -0.629], [-1.259, -2.67, -0.629], [-5.036, -3.561, -0.629], [-3.777, 0.89, -0.629], [-1.259, -1.78, 0.629], [-2.518, -4.451, 0.629], [-3.777, -5.341, 0.629], [-2.518, -0.89, 0.629], [-3.777, 1.78, 0.629], [-5.036, -0.89, 0.629], [-6.294, -1.78, 0.629], [-5.036, 2.67, 0.629], [-3.777, -1.78, 0.629], [-5.036, -4.451, 0.629], [0.0, 0.0, 1.888], [-1.259, -2.67, 1.888], [-2.518, -3.561, 1.888], [-1.259, 0.89, 1.888], [-5.036, -3.561, 1.888], [-3.777, 0.89, 1.888], [-5.036, 0.0, 1.888], [-6.294, -2.67, 1.888], [-2.518, 0.0, 1.888], [-3.777, -2.67, 1.888], [-6.294, -1.78, 3.147], [-5.036, 2.67, 3.147], [-1.259, -1.78, 3.147], [-2.518, -4.451, 3.147], [-3.777, -1.78, 3.147], [-5.036, -4.451, 3.147], [-3.777, 1.78, 3.147], [-5.036, -0.89, 3.147], [-3.777, -5.341, 3.147], [-2.518, -0.89, 3.147], [-2.522, -3.561, 4.404], [-3.786, 0.888, 4.4], [-2.526, 0.002, 4.399], [-5.045, 0.001, 4.403], [-6.299, -2.669, 4.405], [-5.041, -3.56, 4.405], [-1.266, -2.667, 4.407], [-3.781, -2.671, 4.406], [-2.523, -7.119, 4.403], [-1.266, 0.889, 4.404], [-2.523, -0.887, 5.657], [-5.044, -0.89, 5.661], [-1.266, -1.78, 5.667], [-3.782, 1.777, 5.658], [-3.783, -1.779, 5.664], [-6.303, -1.782, 5.668], [-2.527, -4.452, 5.663], [-5.043, -4.449, 5.665], [-3.786, -5.343, 5.664], [-5.041, 2.668, 5.659], [-2.524, 0.003, 6.92], [-5.044, 0.001, 6.922], [-3.785, 0.883, 6.917], [-3.786, -2.672, 6.925], [-2.525, -7.123, 6.92], [-6.304, -2.676, 6.928], [-1.263, 0.884, 6.922], [-2.527, -3.556, 6.92], [-1.266, -2.677, 6.923], [-5.043, -3.557, 6.926], [-2.525, -0.907, 8.148], [-2.53, -4.467, 8.148], [-3.786, -1.759, 8.154], [-3.781, 1.79, 8.15], [-5.04, 2.645, 8.148], [-5.046, -0.903, 8.157], [-3.789, -5.323, 8.15], [-6.305, -1.758, 8.152], [-1.267, -1.766, 8.151], [-5.046, -4.468, 8.154], [-3.779, -2.359, 9.066], [-3.783, 1.192, 9.063], [-3.791, -5.919, 9.066], [-2.525, -3.872, 9.065], [-5.039, 3.238, 9.065], [-2.524, -0.312, 9.066], [-5.042, -3.865, 9.066], [-5.044, -0.304, 9.071], [-6.304, -2.356, 9.067], [-1.262, -2.356, 9.07], [-1.898, -0.358, 12.019], [-2.709, -4.398, 12.366], [-0.978, -2.644, 12.39], [-7.059, -3.151, 12.424], [-3.729, 1.599, 12.738], [-5.067, -1.269, 12.68], [-4.833, -3.533, 13.46], [-2.809, -2.167, 13.828], [-4.061, -5.818, 13.827], [-0.708, -0.931, 14.292], [-6.828, -2.514, 14.855], [-5.403, 0.365, 14.943], [-3.47, 2.179, 15.277], [-4.541, -1.801, 15.414], [-2.672, -0.023, 15.636], [-3.667, -4.207, 15.681], [-2.261, -2.255, 16.409], [-5.254, 2.636, 16.773], [-6.514, -0.978, 16.79], [-5.703, -3.226, 17.174], [-4.285, -1.276, 17.852], [-2.808, 1.645, 17.858], [-3.429, -3.699, 18.177], [-1.976, -0.53, 18.312], [-2.604, -5.876, 18.628], [-1.117, -2.953, 18.637], [-4.738, 2.558, 19.317], [-5.188, -3.301, 19.714], [-3.925, 0.308, 19.699], [-3.144, -1.974, 20.081], [-1.734, -0.024, 20.807], [-2.741, -4.208, 20.853], [-0.863, -2.431, 21.074], [-6.97, -2.847, 21.214], [-5.047, -1.038, 21.544], [-3.612, 1.843, 21.632]]}, "structure_relaxed_in_r2scan": {"lattice_angstrom": [[-5.035, 3.561, 0.0], [-2.518, -7.121, 0.0], [-0.643, -1.498, 35.141]], "species": ["Cu", "Cu", "Al", "Cu", "Al", "Al", "Cu", "Cu", "Al", "Al", "H", "H", "H", "H", "H", "H", "H", "H", "H", "H", "C", "C", "C", "C", "C", "C", "C", "C", "C", "C", "C", "C", "C", "C", "C", "C", "C", "C", "C", "C", "C", "C", "C", "C", "C", "C", "C", "C", "C", "C", "C", "C", "C", "C", "C", "C", "C", "C", "C", "C", "C", "C", "C", "C", "C", "C", "C", "C", "C", "C", "C", "C", "C", "C", "C", "C", "C", "C", "C", "C", "C", "C", "C", "C", "C", "C", "C", "C", "C", "C", "C", "C", "C", "C", "C", "C", "C", "C", "C", "C", "C", "C", "C", "C", "C", "C", "C", "C", "C", "C", "C", "C", "C", "C", "C", "C", "C", "C", "C", "C", "C", "C", "C", "C", "C", "C", "C", "C", "C", "C", "C", "C", "C", "C", "C", "C", "C", "C", "C", "C", "C", "C", "C", "C", "C", "C", "C", "C", "C", "C", "H", "H", "H", "H", "H", "H", "H", "H", "H", "H", "Al", "Al", "Cu", "Cu", "Al", "Al", "Cu", "Al", "Cu", "Cu", "Al", "Al", "Cu", "Cu", "Al", "Al", "Cu", "Al", "Cu", "Cu", "Al", "Al", "Cu", "Cu", "Al", "Al", "Cu", "Al", "Cu", "Cu", "Al", "Al", "Cu", "Cu", "Al", "Al"], "cartesian_positions_angstrom": [[-4.001, -1.822, -13.014], [-3.222, -4.058, -12.516], [-1.912, -0.587, -12.475], [-7.463, -2.77, -12.136], [-4.674, 2.1, -11.327], [-6.057, -0.768, -11.412], [-5.245, -3.163, -11.131], [-3.779, -0.109, -11.083], [-2.025, 1.626, -11.008], [-2.87, -2.391, -10.719], [-5.027, 3.251, -7.826], [-6.31, -2.346, -7.828], [-1.255, -2.359, -7.816], [-3.772, 1.208, -7.82], [-2.524, -0.317, -7.812], [-5.037, -0.318, -7.814], [-5.027, -3.877, -7.82], [-3.777, -5.922, -7.82], [-3.778, -2.342, -7.822], [-2.521, -3.875, -7.821], [-6.302, -1.763, -6.905], [-5.032, 2.658, -6.908], [-1.256, -1.762, -6.9], [-5.032, -4.466, -6.9], [-2.516, -0.912, -6.896], [-3.774, 1.799, -6.9], [-5.04, -0.912, -6.897], [-3.776, -5.324, -6.905], [-2.52, -4.467, -6.902], [-3.778, -1.76, -6.896], [-6.294, -2.671, -5.671], [-2.518, -7.118, -5.671], [-5.034, -3.554, -5.668], [-5.033, 0.004, -5.67], [-1.257, -2.673, -5.669], [-1.257, 0.888, -5.671], [-3.773, 0.891, -5.665], [-3.774, -2.669, -5.667], [-2.515, 0.003, -5.668], [-2.517, -3.556, -5.669], [-3.777, -5.34, -4.408], [-5.038, -0.892, -4.407], [-3.775, 1.785, -4.404], [-5.037, 2.673, -4.408], [-6.3, -1.782, -4.406], [-1.26, -1.781, -4.407], [-5.032, -4.446, -4.406], [-3.777, -1.78, -4.404], [-2.518, -4.448, -4.409], [-2.516, -0.89, -4.406], [-2.518, 0.0, -3.147], [-3.777, -2.67, -3.147], [-5.036, -3.561, -3.147], [-3.777, 0.89, -3.147], [0.0, 0.0, -3.147], [-1.259, -2.67, -3.147], [-2.518, -3.561, -3.147], [-1.259, 0.89, -3.147], [-5.036, 0.0, -3.147], [-6.294, -2.67, -3.147], [-3.777, -5.341, -1.888], [-2.518, -0.89, -1.888], [-3.777, -1.78, -1.888], [-5.036, -4.451, -1.888], [-6.294, -1.78, -1.888], [-5.036, 2.67, -1.888], [-1.259, -1.78, -1.888], [-2.518, -4.451, -1.888], [-3.777, 1.78, -1.888], [-5.036, -0.89, -1.888], [-2.518, -3.561, -0.629], [-1.259, 0.89, -0.629], [-2.518, 0.0, -0.629], [-3.777, -2.67, -0.629], [-5.036, 0.0, -0.629], [-6.294, -2.67, -0.629], [0.0, 0.0, -0.629], [-1.259, -2.67, -0.629], [-5.036, -3.561, -0.629], [-3.777, 0.89, -0.629], [-1.259, -1.78, 0.629], [-2.518, -4.451, 0.629], [-3.777, -5.341, 0.629], [-2.518, -0.89, 0.629], [-3.777, 1.78, 0.629], [-5.036, -0.89, 0.629], [-6.294, -1.78, 0.629], [-5.036, 2.67, 0.629], [-3.777, -1.78, 0.629], [-5.036, -4.451, 0.629], [0.0, 0.0, 1.888], [-1.259, -2.67, 1.888], [-2.518, -3.561, 1.888], [-1.259, 0.89, 1.888], [-5.036, -3.561, 1.888], [-3.777, 0.89, 1.888], [-5.036, 0.0, 1.888], [-6.294, -2.67, 1.888], [-2.518, 0.0, 1.888], [-3.777, -2.67, 1.888], [-6.294, -1.78, 3.147], [-5.036, 2.67, 3.147], [-1.259, -1.78, 3.147], [-2.518, -4.451, 3.147], [-3.777, -1.78, 3.147], [-5.036, -4.451, 3.147], [-3.777, 1.78, 3.147], [-5.036, -0.89, 3.147], [-3.777, -5.341, 3.147], [-2.518, -0.89, 3.147], [-2.52, -3.562, 4.407], [-3.777, 0.891, 4.406], [-2.522, -0.002, 4.407], [-5.036, -0.002, 4.407], [-6.297, -2.671, 4.406], [-5.038, -3.56, 4.406], [-1.258, -2.671, 4.407], [-3.778, -2.67, 4.407], [-2.522, -7.122, 4.406], [-1.261, 0.889, 4.406], [-2.518, -0.888, 5.669], [-5.03, -0.89, 5.666], [-1.26, -1.779, 5.664], [-3.774, 1.778, 5.668], [-3.774, -1.785, 5.669], [-6.293, -1.778, 5.663], [-2.518, -4.45, 5.668], [-5.033, -4.449, 5.666], [-3.777, -5.342, 5.665], [-5.032, 2.669, 5.662], [-2.52, 0.005, 6.93], [-5.041, 0.002, 6.927], [-3.78, 0.886, 6.929], [-3.783, -2.675, 6.931], [-2.521, -7.12, 6.922], [-6.298, -2.673, 6.924], [-1.259, 0.887, 6.926], [-2.524, -3.557, 6.929], [-1.265, -2.672, 6.925], [-5.042, -3.56, 6.93], [-2.521, -0.91, 8.157], [-2.52, -4.471, 8.155], [-3.78, -1.765, 8.163], [-3.779, 1.801, 8.157], [-5.035, 2.654, 8.155], [-5.041, -0.912, 8.156], [-3.778, -5.322, 8.155], [-6.301, -1.764, 8.157], [-1.258, -1.759, 8.154], [-5.037, -4.469, 8.162], [-3.776, -2.359, 9.081], [-3.78, 1.208, 9.074], [-3.778, -5.916, 9.072], [-2.521, -3.877, 9.072], [-5.028, 3.245, 9.074], [-2.521, -0.316, 9.076], [-5.036, -3.875, 9.078], [-5.046, -0.32, 9.075], [-6.307, -2.356, 9.076], [-1.258, -2.348, 9.074], [-1.876, -0.347, 11.987], [-2.731, -4.366, 12.293], [-0.977, -2.63, 12.363], [-7.06, -3.137, 12.414], [-3.732, 1.586, 12.695], [-5.12, -1.28, 12.611], [-4.844, -3.531, 13.42], [-2.844, -2.147, 13.756], [-4.052, -5.805, 13.799], [-0.754, -0.918, 14.296], [-6.847, -2.518, 14.832], [-5.436, 0.362, 14.847], [-3.472, 2.177, 15.218], [-4.564, -1.794, 15.389], [-2.694, -0.02, 15.638], [-3.68, -4.195, 15.65], [-2.265, -2.262, 16.359], [-5.249, 2.602, 16.747], [-6.52, -0.97, 16.751], [-5.728, -3.216, 17.177], [-4.287, -1.282, 17.822], [-2.777, 1.652, 17.824], [-3.422, -3.704, 18.146], [-1.977, -0.533, 18.281], [-2.623, -5.889, 18.604], [-1.113, -2.955, 18.606], [-4.707, 2.54, 19.251], [-5.186, -3.28, 19.68], [-3.914, 0.294, 19.677], [-3.134, -1.975, 20.067], [-1.719, -0.043, 20.776], [-2.704, -4.216, 20.791], [-0.834, -2.444, 21.038], [-6.962, -2.854, 21.208], [-4.999, -1.04, 21.578], [-3.587, 1.841, 21.594]]}}, {"contact_face": "(110)", "contact_strains_percent": [4.0, -5.3], "area_angstrom2": 35.9, "formula": "C104H16Al18Cu15", "electron_barrier_eV": 4.95, "hole_barrier_eV": 0.34, "interface_energy_J_per_m2": 0.58, "rough_electron_barriers_at_the_semiconductors_upper_and_lower_faces_from_the_field_in_its_middle_eV": [5.01, 4.9], "k_mesh": [6, 6, 1], "largest_force_eV_per_angstrom": 0.209, "relaxation_settled": true, "thickest_mixed_layer_angstrom": 0.0, "contact_atoms": 33, "contact_atoms_over_3.6_angstrom_from_the_semiconductors": 33, "structure_from_the_learned_potential": {"lattice_angstrom": [[5.035, 3.561, 0.0], [-5.035, 3.561, 0.0], [-1.053, -0.307, 34.728]], "species": ["Cu", "Al", "Cu", "Cu", "Cu", "Al", "Cu", "Al", "Al", "Al", "H", "H", "H", "H", "H", "H", "H", "H", "C", "C", "C", "C", "C", "C", "C", "C", "C", "C", "C", "C", "C", "C", "C", "C", "C", "C", "C", "C", "C", "C", "C", "C", "C", "C", "C", "C", "C", "C", "C", "C", "C", "C", "C", "C", "C", "C", "C", "C", "C", "C", "C", "C", "C", "C", "C", "C", "C", "C", "C", "C", "C", "C", "C", "C", "C", "C", "C", "C", "C", "C", "C", "C", "C", "C", "C", "C", "C", "C", "C", "C", "C", "C", "C", "C", "C", "C", "C", "C", "C", "C", "C", "C", "C", "C", "C", "C", "C", "C", "C", "C", "C", "C", "C", "C", "C", "C", "C", "C", "C", "C", "C", "C", "H", "H", "H", "H", "H", "H", "H", "H", "Al", "Al", "Al", "Cu", "Al", "Cu", "Cu", "Cu", "Al", "Cu", "Al", "Al", "Al", "Cu", "Al", "Cu", "Cu", "Cu", "Al", "Cu", "Al", "Al", "Al"], "cartesian_positions_angstrom": [[1.13, 5.925, -15.132], [1.943, 3.616, -14.704], [-2.694, 4.712, -14.688], [-1.696, 2.37, -14.247], [-0.747, 6.942, -13.778], [-0.391, 4.434, -13.544], [0.435, 2.052, -13.185], [-3.504, 3.348, -12.7], [-2.369, 5.778, -12.226], [3.06, 4.797, -12.122], [-0.001, 2.981, -9.067], [-0.014, 6.547, -9.065], [-2.528, 2.986, -9.068], [1.259, 1.469, -9.066], [2.513, 2.991, -9.064], [1.266, 5.03, -9.066], [-1.257, 1.466, -9.057], [-1.266, 5.029, -9.064], [-0.009, 0.022, -8.149], [-3.784, 4.433, -8.151], [1.25, 4.433, -8.152], [-2.526, 3.579, -8.151], [2.508, 3.581, -8.146], [-0.009, 3.579, -8.153], [3.769, 4.43, -8.141], [-1.267, 4.432, -8.15], [-0.006, 6.229, -6.923], [1.252, 5.343, -6.921], [-2.524, 2.667, -6.92], [1.252, 1.781, -6.92], [2.509, 2.667, -6.92], [-1.264, 1.783, -6.92], [-0.006, 2.668, -6.923], [-1.266, 5.343, -6.924], [-0.005, -0.0, -5.663], [-2.523, 3.559, -5.661], [2.514, 3.559, -5.663], [3.771, 4.453, -5.66], [-1.264, 4.451, -5.664], [1.254, 4.451, -5.662], [-0.005, 3.558, -5.663], [-3.781, 4.451, -5.664], [-0.003, 6.232, -4.405], [-2.522, 2.672, -4.403], [1.255, 5.341, -4.404], [-1.262, 5.341, -4.406], [2.515, 2.672, -4.405], [-1.263, 1.783, -4.405], [1.256, 1.78, -4.405], [-0.002, 2.671, -4.404], [-2.518, 3.561, -3.147], [1.259, 4.451, -3.147], [0.0, 0.0, -3.147], [-1.259, 4.451, -3.147], [0.0, 3.561, -3.147], [-1.259, 0.89, -3.147], [2.518, 3.561, -3.147], [1.259, 0.89, -3.147], [-1.259, 5.341, -1.888], [-2.518, 2.67, -1.888], [1.259, 1.78, -1.888], [0.0, 6.231, -1.888], [1.259, 5.341, -1.888], [0.0, 2.67, -1.888], [-1.259, 1.78, -1.888], [2.518, 2.67, -1.888], [0.0, 0.0, -0.629], [-1.259, 4.451, -0.629], [2.518, 3.561, -0.629], [1.259, 0.89, -0.629], [-2.518, 3.561, -0.629], [1.259, 4.451, -0.629], [0.0, 3.561, -0.629], [-1.259, 0.89, -0.629], [1.259, 1.78, 0.629], [0.0, 6.231, 0.629], [-1.259, 1.78, 0.629], [2.518, 2.67, 0.629], [-1.259, 5.341, 0.629], [-2.518, 2.67, 0.629], [1.259, 5.341, 0.629], [0.0, 2.67, 0.629], [2.518, 3.561, 1.888], [1.259, 0.89, 1.888], [0.0, 3.561, 1.888], [-1.259, 0.89, 1.888], [0.0, 0.0, 1.888], [-1.259, 4.451, 1.888], [-2.518, 3.561, 1.888], [1.259, 4.451, 1.888], [-1.259, 1.78, 3.147], [2.518, 2.67, 3.147], [1.259, 5.341, 3.147], [0.0, 2.67, 3.147], [1.259, 1.78, 3.147], [0.0, 6.231, 3.147], [-1.259, 5.341, 3.147], [-2.518, 2.67, 3.147], [0.001, 0.0, 4.406], [-2.518, 3.564, 4.404], [0.001, 3.562, 4.406], [2.517, 3.561, 4.406], [1.26, 4.453, 4.407], [-1.258, 4.452, 4.406], [-3.777, 4.452, 4.403], [3.777, 4.451, 4.406], [-2.517, 2.67, 5.663], [0.001, 2.671, 5.668], [2.519, 2.67, 5.666], [-1.258, 5.346, 5.664], [1.26, 5.346, 5.666], [0.001, 6.23, 5.666], [1.259, 1.784, 5.662], [-1.258, 1.784, 5.664], [0.001, 3.582, 6.896], [3.778, 4.434, 6.895], [0.001, 0.018, 6.896], [-1.26, 4.433, 6.893], [-2.519, 3.579, 6.893], [1.259, 4.437, 6.895], [-3.777, 4.434, 6.894], [2.517, 3.581, 6.895], [-1.259, 1.474, 7.807], [0.002, 2.984, 7.81], [-1.255, 5.034, 7.806], [2.518, 2.982, 7.808], [0.007, 6.538, 7.808], [-2.523, 2.981, 7.807], [1.257, 5.041, 7.804], [1.258, 1.47, 7.809], [0.645, 5.798, 10.815], [1.326, 3.356, 11.129], [-3.006, 4.408, 11.431], [-2.181, 2.012, 11.984], [3.843, 3.347, 12.358], [-0.706, 4.361, 12.446], [0.143, 1.946, 12.859], [-3.961, 3.096, 13.404], [1.484, 4.159, 13.702], [2.338, 1.808, 13.852], [-1.579, 2.883, 14.343], [-0.612, 5.535, 14.847], [0.399, 1.069, 15.244], [1.532, 5.623, 15.78], [2.385, 3.33, 16.175], [-2.284, 4.372, 16.294], [-1.304, 1.986, 16.712], [-0.34, 6.674, 17.149], [0.027, 4.156, 17.382], [0.879, 1.86, 17.679], [-3.041, 2.89, 18.174], [-2.037, 5.538, 18.631], [-1.055, 1.06, 19.051]]}, "structure_relaxed_in_r2scan": {"lattice_angstrom": [[5.035, 3.561, 0.0], [-5.035, 3.561, 0.0], [-1.097, -0.308, 34.514]], "species": ["Cu", "Al", "Cu", "Cu", "Cu", "Al", "Cu", "Al", "Al", "Al", "H", "H", "H", "H", "H", "H", "H", "H", "C", "C", "C", "C", "C", "C", "C", "C", "C", "C", "C", "C", "C", "C", "C", "C", "C", "C", "C", "C", "C", "C", "C", "C", "C", "C", "C", "C", "C", "C", "C", "C", "C", "C", "C", "C", "C", "C", "C", "C", "C", "C", "C", "C", "C", "C", "C", "C", "C", "C", "C", "C", "C", "C", "C", "C", "C", "C", "C", "C", "C", "C", "C", "C", "C", "C", "C", "C", "C", "C", "C", "C", "C", "C", "C", "C", "C", "C", "C", "C", "C", "C", "C", "C", "C", "C", "C", "C", "C", "C", "C", "C", "C", "C", "C", "C", "C", "C", "C", "C", "C", "C", "C", "C", "H", "H", "H", "H", "H", "H", "H", "H", "Al", "Al", "Al", "Cu", "Al", "Cu", "Cu", "Cu", "Al", "Cu", "Al", "Al", "Al", "Cu", "Al", "Cu", "Cu", "Cu", "Al", "Cu", "Al", "Al", "Al"], "cartesian_positions_angstrom": [[1.201, 6.004, -14.976], [2.095, 3.667, -14.837], [-2.589, 4.719, -14.567], [-1.624, 2.337, -14.014], [-0.764, 7.072, -13.554], [-0.304, 4.483, -13.509], [0.681, 2.263, -13.151], [-3.506, 3.429, -12.588], [-2.17, 5.609, -12.059], [2.218, 4.499, -12.278], [0.007, 2.982, -9.074], [0.008, 6.544, -9.076], [-2.514, 2.989, -9.071], [1.268, 1.466, -9.079], [2.523, 2.986, -9.068], [1.264, 5.026, -9.07], [-1.251, 1.463, -9.071], [-1.247, 5.025, -9.074], [0.006, 0.019, -8.159], [-3.772, 4.437, -8.159], [1.26, 4.433, -8.151], [-2.514, 3.582, -8.154], [2.522, 3.582, -8.152], [0.004, 3.575, -8.157], [3.78, 4.433, -8.154], [-1.252, 4.433, -8.154], [0.003, 6.232, -6.923], [1.263, 5.35, -6.926], [-2.513, 2.667, -6.924], [1.269, 1.786, -6.927], [2.528, 2.67, -6.922], [-1.253, 1.784, -6.924], [0.009, 2.666, -6.924], [-1.251, 5.342, -6.923], [0.007, 0.002, -5.66], [-2.515, 3.56, -5.664], [2.521, 3.562, -5.659], [3.782, 4.449, -5.664], [-1.254, 4.447, -5.664], [1.263, 4.454, -5.666], [0.007, 3.56, -5.664], [-3.771, 4.454, -5.663], [0.004, 6.23, -4.405], [-2.514, 2.668, -4.406], [1.262, 5.344, -4.405], [-1.253, 5.34, -4.404], [2.523, 2.669, -4.404], [-1.254, 1.78, -4.406], [1.261, 1.783, -4.404], [0.003, 2.671, -4.405], [-2.518, 3.561, -3.147], [1.259, 4.451, -3.147], [0.0, 0.0, -3.147], [-1.259, 4.451, -3.147], [0.0, 3.561, -3.147], [-1.259, 0.89, -3.147], [2.518, 3.561, -3.147], [1.259, 0.89, -3.147], [-1.259, 5.341, -1.888], [-2.518, 2.67, -1.888], [1.259, 1.78, -1.888], [0.0, 6.231, -1.888], [1.259, 5.341, -1.888], [0.0, 2.67, -1.888], [-1.259, 1.78, -1.888], [2.518, 2.67, -1.888], [0.0, 0.0, -0.629], [-1.259, 4.451, -0.629], [2.518, 3.561, -0.629], [1.259, 0.89, -0.629], [-2.518, 3.561, -0.629], [1.259, 4.451, -0.629], [0.0, 3.561, -0.629], [-1.259, 0.89, -0.629], [1.259, 1.78, 0.629], [0.0, 6.231, 0.629], [-1.259, 1.78, 0.629], [2.518, 2.67, 0.629], [-1.259, 5.341, 0.629], [-2.518, 2.67, 0.629], [1.259, 5.341, 0.629], [0.0, 2.67, 0.629], [2.518, 3.561, 1.888], [1.259, 0.89, 1.888], [0.0, 3.561, 1.888], [-1.259, 0.89, 1.888], [0.0, 0.0, 1.888], [-1.259, 4.451, 1.888], [-2.518, 3.561, 1.888], [1.259, 4.451, 1.888], [-1.259, 1.78, 3.147], [2.518, 2.67, 3.147], [1.259, 5.341, 3.147], [0.0, 2.67, 3.147], [1.259, 1.78, 3.147], [0.0, 6.231, 3.147], [-1.259, 5.341, 3.147], [-2.518, 2.67, 3.147], [-0.001, -0.004, 4.407], [-2.517, 3.558, 4.407], [0.001, 3.56, 4.406], [2.519, 3.559, 4.407], [1.26, 4.449, 4.403], [-1.258, 4.449, 4.405], [-3.778, 4.448, 4.404], [3.777, 4.449, 4.404], [-2.518, 2.662, 5.667], [0.0, 2.662, 5.668], [2.516, 2.662, 5.669], [-1.259, 5.342, 5.668], [1.26, 5.34, 5.666], [0.001, 6.224, 5.668], [1.257, 1.78, 5.668], [-1.259, 1.78, 5.669], [0.0, 3.575, 6.898], [3.776, 4.427, 6.9], [-0.001, 0.014, 6.9], [-1.26, 4.426, 6.897], [-2.518, 3.572, 6.901], [1.26, 4.426, 6.896], [-3.777, 4.425, 6.896], [2.518, 3.573, 6.902], [-1.257, 1.459, 7.817], [0.003, 2.982, 7.815], [-1.261, 5.017, 7.815], [2.519, 2.982, 7.82], [-0.001, 6.545, 7.821], [-2.518, 2.981, 7.818], [1.262, 5.017, 7.815], [1.26, 1.455, 7.814], [0.662, 5.788, 10.851], [1.312, 3.337, 11.077], [-3.035, 4.405, 11.387], [-2.191, 2.007, 11.949], [3.832, 3.35, 12.308], [-0.741, 4.324, 12.354], [0.116, 1.936, 12.812], [-3.955, 3.112, 13.364], [1.434, 4.164, 13.638], [2.328, 1.827, 13.776], [-1.586, 2.908, 14.295], [-0.625, 5.542, 14.792], [0.398, 1.072, 15.175], [1.534, 5.623, 15.706], [2.407, 3.338, 16.082], [-2.317, 4.345, 16.219], [-1.302, 1.982, 16.657], [-0.287, 6.74, 17.097], [0.024, 4.186, 17.235], [0.898, 1.901, 17.609], [-3.002, 2.891, 18.138], [-1.979, 5.542, 18.524], [-1.019, 1.057, 19.018]]}}], "notes_on_the_results": {"notes": ["at hole barriers under 0.59 eV the Fermi level is inside r²SCAN's own valence band, whose holes may hold the barrier up", "the search could add or remove atoms at the chemical potentials given, as if from a reservoir, and the interface energy includes what that gained; had the two crystals been their only source, with pure elements left over, the same cells would give 0.71 J/m², or less if those elements reacted in turn"]}, "run_times": ["structure search with the learned potential PET-MAD, 4 runs (153 to 253 atoms): 1,227 to 2,025 s each on 16 vCPUs (AMD EPYC, Intel Xeon).", "r²SCAN relaxation in our DFT code, 4 runs (153 to 253 atoms): 169 to 532 s each on 16 vCPUs (AMD EPYC, Intel Xeon).", "r²SCAN single point in our DFT code, 4 runs (153 to 253 atoms): 533 to 2,141 s each on 16 vCPUs (Intel Xeon)."]}